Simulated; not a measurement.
{"formula": "NaZnRhF6", "space_group": "P-31c", "property": "spin–orbit splittings at the band edges", "method": {"name": "r²SCAN with spin–orbit coupling", "program": "dft", "known_error": "In our tests on 11 semiconductors with no atom heavier than tellurium, r²SCAN's split-off energies were typically 5% under the measured ones (in Carrier and Wei, arXiv:cond-mat/0403409), while its gaps are usually too narrow, and its spin splittings have had only one test against measurement (Sakano et al., arXiv:1205.3005)."}, "notes": ["The bands, and so the gap, were made self-consistent with spin–orbit coupling, with no atom moved.", "The crystal has an inversion, which with time reversal keeps every level twofold, so no band's spins are split.", "Coordinates of k are in the reciprocal axes of the conventional cell.", "The remaining notes are on the crystal's structure and ground state.", "In our tests on compounds of Rh, Ir, Pd, Pt or Au with oxygen or a halogen, the gap in r²SCAN was typically 30 to 50% narrower than HSE06's, which may itself be too wide."], "structure": {"cell": {"a": 5.289, "c": 9.59}, "sites": [["Na", "2b", 0, 0, 0], ["Zn", "2c", "1/3", "2/3", 0.25], ["Rh", "2d", "2/3", "1/3", 0.25], ["F", "12i", 0.0077, 0.3582, 0.6394]], "relaxed_in": "r²SCAN", "starting_structure": "a calculated one from the Alexandria database"}, "values": {"r²SCAN_gap_without_the_coupling_eV": 2.79, "r²SCAN_gap_with_the_coupling_eV": 2.71, "valence_top_at": "near k = (0.33, 0.33, 0.17)", "conduction_bottom_at": "near k = (0.43, 0.14, 0.22)", "valence_spin_splitting_meV": 0, "valence_spin_splitting_coefficient_α_eV_Å": 0, "conduction_spin_splitting_meV": 0, "conduction_spin_splitting_coefficient_α_eV_Å": 0}, "ground_state": {"method": "r²SCAN", "program": "dft", "energy_above_hull_meV_per_atom": 0, "magnetic_order": "none"}, "notes_on_the_results": {"notes": ["Without the coupling, neither edge is a threefold level that lies clear of the other bands, so no split-off energy is given."]}, "run_times": {"this_property": ["r²SCAN+SOC single point with band energies (18 atoms, 48 k-points, with a search for the band edges over many further k-points): 17 s on 16 vCPUs (Intel Xeon)."]}}